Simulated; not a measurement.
{"formula": "Ag3TaTe4", "space_group": "P-43m", "property": "band gap under pressure", "method": {"name": "r²SCAN+rVV10, from cells of slightly less and more volume with the shape and atoms relaxed, at 0 K", "program": "dft", "known_error": "In our tests of r²SCAN on nine mostly stiff crystals without moments, the gap's dE/d ln V was on average 1.0 eV from the measured one and its dE/dP 7 meV per GPa, though a soft crystal's error per GPa can be many times that."}, "notes": ["The slopes leave out spin–orbit coupling, which can change them.", "The remaining notes are on the crystal's structure and ground state.", "r²SCAN+rVV10 puts Cu's and Ag's filled d levels too high, so such a compound's gap is typically 0.6 to 1.1 eV too narrow, and can close.", "With spin–orbit coupling a gap in r²SCAN+rVV10 is usually too narrow, so it needn't be nearer the real one than the gap without."], "caution": "Some of these results are doubtful; see the notes after them.", "values": {"gap_slope_with_pressure_meV_per_GPa": -32.6, "gap_slope_with_log_volume_eV": 0.72, "least_direct_gap_slope_with_log_volume_eV": 0.53, "hydrostatic_bulk_modulus_GPa": 22.2}, "structure": {"cell": {"a": 6.352}, "sites": [["Ag", "3c", 0, 0.5, 0.5], ["Ta", "1b", 0.5, 0.5, 0.5], ["Te", "4e", 0.2548, 0.2548, 0.2548]], "relaxed_in": "r²SCAN+rVV10", "starting_structure": "a calculated one, made by putting other elements into a structure from the Materials Project or the Crystallography Open Database and relaxing it with the learned potential PET-OMat"}, "ground_state": {"method": "r²SCAN+rVV10", "program": "dft", "energy_above_hull_meV_per_atom": 0, "band_gap_eV": 1.43, "band_gap_with_spin_orbit_eV": 1.31, "magnetic_order": "none"}, "notes_on_the_results": {"notes": ["With 2% less and more volume (steps of 0.02 in ln V), and the shape and atoms relaxed, the pressure changes by +0.46 and −0.42 GPa, which is a bulk modulus of 22.2 GPa.", "The r²SCAN+rVV10 gap changes by −16 meV when squeezed and by +13 meV when stretched, so dE/d ln V is 0.72 eV and dE/dP is −32.6 meV per GPa.", "The least direct gap changes by −12 meV when squeezed and by +10 meV when stretched, so its dE/d ln V is 0.53 eV and its dE/dP is −24.0 meV per GPa.", "A slope of under 1 eV in the volume is within the method's error, so even its sign is unsure.", "The remaining notes are on the crystal's structure and ground state.", "The crystal's relaxation began in space group Cmm2 with 8 atoms in the primitive cell, and ended within 0.03 Å of the higher symmetry of space group P-43m."]}, "run_times": {"this_property": ["r²SCAN+rVV10 relaxation in a fixed cell, 6 runs (8 atoms, 144 k-points): from 9 s (1 step) to 20 s (5 steps) on 16 vCPUs, summing to 85 s.", "r²SCAN+rVV10 single point with band energies, 3 runs (8 atoms, bands at 35 k-points): from 17 s (32 k-points) to 18 s (36 k-points) on 4 vCPUs (AMD EPYC), summing to 52 s.", "Together these used 26 vCPU-minutes."]}}